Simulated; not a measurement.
{"material": "amorphous Hf₆₁Al₂₅Zr₉Sc₅ oxide", "family": "amorphous high-κ oxides", "design": {"base": "Hf", "second": "Sc", "second_percent": 5, "third": "Zr", "third_percent": 9, "fourth": "Al", "fourth_percent": 25, "nitrogen": 0}, "nominal_atomic_percent": {"Al": 8.77, "Hf": 21.4, "O": 64.91, "Sc": 1.75, "Zr": 3.16}, "method": "The learned potential PET-MAD-S 1.6 cooled 6 melts of about 98 atoms (starting temperature 4100 to 4500 K) at 91 to 290 K/ps, with its pressure corrected to DFT's, to 45% of their starting temperature, and then to 300 K in a few ps. r²SCAN+rVV10 then relaxed each glass's atoms and volume at 0 K. Springs kept the hot anions from pairing. So fast a quench leaves more disorder than a real glass has, and the composition may really crystallise or unmix. VASP then calculated the cells in r²SCAN+rVV10 at one k-point, without spin. A cell counts as relaxed if no force is over 0.15 eV/Å. A learned potential proposes how the ions follow a strain or a field, and directions in which it slides are pinned. That can leave one cell's modulus a fifth too high. The moduli are Voigt's averages, an upper bound. Neighbours are counted within 1.32 times the cation's usual distance to its three nearest anions, and their means are over the cations. The mean bond length averages each kind of bond's median. The formation energy is from the elements' crystals and molecules, whose runs had their own cutoff and k-meshes, with no correction. The electrons' responses are plain r²SCAN's. The spectrum is of independent electrons on a finer mesh, with the empty bands raised by HSE06's shift. Tauc's line is fitted where α is 30,000 to 200,000 per cm, and no gap is given where it ends well below the cells' lowest transitions. The index is at 633 nm, from ε∞ in a finite field, with that spectrum's dispersion.", "check_against_measurements": {"summary": "Against measurements on dense films and bulk glasses of oxides and oxynitrides, this method's mean error, and its root-mean-square error in a change, were: density 1% low and 5% (45 cases); Young's modulus 18% low and 21% (29 cases); index 1% high and 3% (34 cases); dielectric constant κ 3% low and 37% (76 cases); Tauc gap 13% low and 23% (31 cases, and 1 with no value). Over amorphous materials of all sorts, they were 1% high and 2% for 50 bond lengths, and 1% high and 13% for 53 coordination numbers. No formation energy or thermal conductivity was compared.", "properties": {"density": {"bar": "met", "least_change_taken_as_resolved": "12%"}, "Young's modulus": {"bar": "missed, with an error in a change of 21% (23% among films), against a bar of 11% and 64% for predicting no change", "least_change_taken_as_resolved": "26%"}, "refractive index": {"bar": "missed, with an error in a change of 4.1% among films, against a bar of 3.5% and 19% for predicting no change", "least_change_taken_as_resolved": "7%"}, "dielectric constant κ": {"bar": "missed, with an error in a change of 37% (45% among films), against a bar of 15% and 90% for predicting no change", "least_change_taken_as_resolved": "57%"}, "Tauc gap": {"bar": "missed, with an error in a change of 23%, against a bar of 9% and 39% for predicting no change", "least_change_taken_as_resolved": "26%"}, "mean bond length": {"bar": "missed, with an error in a change of 2.7% among films, against a bar of 2% and 22% for predicting no change", "least_change_taken_as_resolved": "4%"}, "mean coordination number": {"bar": "missed, with an error in a change of 13% (15% among films), against a bar of 10% and 69% for predicting no change", "least_change_taken_as_resolved": "17%"}}}, "density_g_per_cm3": {"mean": 7.705, "standard_error": 0.125, "cells": 6}, "youngs_modulus_gpa": {"mean": 147.783, "standard_error": 7.846, "cells": 6}, "refractive_index": {"mean": 2.029, "standard_error": 0.02, "cells": 4}, "static_dielectric_constant": {"mean": 17.754, "standard_error": 1.194, "cells": 4}, "tauc_gap_ev": {"mean": 5.365, "standard_error": 0.088, "cells": 4}, "mean_coordination": {"mean": 6.043, "standard_error": 0.068, "cells": 6}, "mean_bond_length_angstrom": {"mean": 2.056, "standard_error": 0.005, "cells": 6}, "formation_energy_ev_per_atom": {"mean": -3.607, "standard_error": 0.007, "cells": 6}, "reuss_lower_bound_on_youngs_modulus_gpa": 124.073, "neighbours": {"Al": {"O": {"number": 4.731, "median_distance_angstrom": 1.826}}, "Hf": {"O": {"number": 6.492, "median_distance_angstrom": 2.108}}, "O": {"Al": {"number": 0.642, "median_distance_angstrom": 1.826}, "Hf": {"number": 2.136, "median_distance_angstrom": 2.108}, "Sc": {"number": 0.164, "median_distance_angstrom": 2.114}, "Zr": {"number": 0.324, "median_distance_angstrom": 2.138}}, "Sc": {"O": {"number": 6.3, "median_distance_angstrom": 2.114}}, "Zr": {"O": {"number": 6.526, "median_distance_angstrom": 2.138}}}, "spectrum": {"note": "Near and below the gap it includes the defect states that so fast a quench leaves.", "photon_energy_ev": [4.4, 4.9, 5.4, 5.9, 6.4, 6.9, 7.4, 7.9, 8.4], "epsilon_2": [0.0, 0.0, 0.044, 0.316, 1.048, 2.148, 3.31, 4.312, 4.787]}, "notes_on_the_results": {"remarks": ["1 of the 6 melts showed Bragg peaks at first, and ended amorphous only when cooled again, faster.", "HSE06's highest filled and lowest empty levels at Γ, which may be a defect's, lie 5.21, 5.48, 5.25, 5.39 eV apart in the cells. It puts the six levels on each side of the gap 1.15 eV further apart, on average, than r²SCAN does.", "Tauc's line is fitted to the cells' mean r²SCAN spectrum of independent electrons, raised by that much, where α is 30,000 to 200,000 cm⁻¹. α first reaches 10,000 cm⁻¹ at 5.55 eV and 100,000 cm⁻¹ at 6.30 eV.", "The cells' own indices are 2.080, 2.020, 2.033, 1.980, and those cells' mean density is 7.660 g/cm³."]}, "run_times": ["melt and quench on the learned potential PET-MAD-S 1.6 (with VASP's single points, to correct its pressure), 6 runs (97 to 102 atoms): 5,771 to 10,113 s each on 4 vCPUs (AMD EPYC).", "r²SCAN+rVV10 relaxation in VASP, 6 runs (97 to 102 atoms): 307 to 1,034 s each on 16 vCPUs (AMD EPYC).", "r²SCAN response to a field in VASP, 4 runs (97 to 102 atoms): 1,002 to 2,193 s each on 16 vCPUs (AMD EPYC, Intel Xeon).", "r²SCAN+rVV10 force constants in VASP, 4 runs (97 to 102 atoms): 335 to 822 s each on 16 vCPUs (AMD EPYC, Intel Xeon).", "r²SCAN+rVV10 elastic constants in VASP, 6 runs (97 to 102 atoms): 684 to 1,364 s each on 16 vCPUs (AMD EPYC, Intel Xeon).", "HSE06 levels in VASP, 4 runs (97 to 102 atoms): 135 to 341 s each on 16 vCPUs (AMD EPYC, Intel Xeon).", "r²SCAN optical spectrum in VASP, 4 runs (97 to 102 atoms): 370 to 982 s each on 16 vCPUs (AMD EPYC)."]}